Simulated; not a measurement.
{"molecule": "RuCpH(CO)", "what": "How carbonyl(cyclopentadienyl)hydridoruthenium ionises, takes up an electron and breaks into ions, in the gas", "formula": "C6H6ORu", "ligands": {"Cp": "cyclopentadienyl", "CO": "carbonyl"}, "about": "Each species is calculated as one molecule in vacuum, in its lowest form found. Molecules are chosen to fill series, and some have never been made.", "series": ["The ions of MCpH(CO), in the gas", "The ions of RuCp(CO)X, in the gas", "The ions of RuCpH(CO)ₙ, in the gas", "Ions by the loss of Cp from MCpH(CO), in the gas", "Ions by the loss of Cp from RuCp(CO)X, in the gas", "Ions by the loss of Cp from RuCpH(CO)ₙ, in the gas", "Ions by the loss of H from MCpH(CO), in the gas", "Ions by the loss of X from RuCp(CO)X, in the gas", "Ions by the loss of H from RuCpH(CO)ₙ, in the gas", "Ions by the loss of CO from MCpH(CO), in the gas", "Ions by the loss of CO from RuCp(CO)X, in the gas"], "method": {"program": "PySCF 2.15.1, with density fitting. Our own code converges most of its orbitals, by direct minimisation, moves the atoms, and does some of its sums in a faster order.", "structures": "Relaxed in ωB97X-D3(BJ) and def2-TZVP (def2-SVP on C and H past 12 atoms), with core potentials beyond Kr, and with diffuse s and p functions for an anion. Differences of its forces gave the harmonic vibrations. Hirshfeld's charges and spins rest on spherical, spin-restricted Hartree–Fock atoms in their ground configurations, with fractional fillings.", "search": "A neutral's shapes, conformers and spins were searched with the learned potential OrbMol-v2, and then with DFT. Each ion was relaxed in its likely spins, first in def2-SVP, from the neutral's structure, from forms that the potential proposed and, with up to 8 atoms, from stretched and bent ones. It's the lowest form that any start reached, even if its bonds changed. Other isomers weren't searched for, and may lie lower.", "energies": "Differences of single points on those structures, with all electrons and scalar relativity (X2C), in x2c-TZVPPall with diffuse s, p and d functions (on H, x2c-TZVPall with a diffuse s). Each electronic state is the lowest found in ωB97X-D3(BJ), and the other methods start from it. Open shells are unrestricted, and so is a singlet where that was found to lower it. The main method is ωB97M-V, whose VV10 term is added after convergence, and B2GP-PLYP is a double hybrid. Each species has the spin that is lowest in ωB97M-V, unless all three other functionals put another lower. PBE0, and r²SCAN more so, tend to spread a hole or an extra electron too widely, which makes such ions too stable. An anion counts only if it holds its electron, in ωB97M-V and at its own structure, since the energy of one that doesn't depends on the basis.", "CCSD(T)": "On BHandHLYP's determinant of the same state, in x2c-QZVPPall with diffuse s to f functions (on H, x2c-TZVPPall with diffuse s and p). The empty orbitals are cut to the natural ones with fillings over about 10⁻⁴, and MP2 adds the rest. The valence is correlated, with the outer core of groups 1 to 12 and the filled d shell of groups 13 and 14. It isn't extrapolated to a complete basis.", "shared_terms": "Every method's value includes the same spin–orbit shift, from two-component X2C with Boettger's screening, in a split-valence basis, with 30% exact and 70% non-collinear Slater exchange, whose spin part is scaled where a transition metal's spin would otherwise change. In tests that scaling itself lowered a state by up to 0.14 eV (2% of an ionisation energy), and which states had it isn't recorded. The shift can also miss much of a degenerate level's lowering, which matters most in small radicals of heavy metals. Adiabatic values and thresholds are for 0 K, with the same unscaled zero-point energies. Vertical ones have none. An affinity is positive where the anion lies below the neutral.", "neutrals_whose_search_was_refined_in_PBE0-D3(BJ)_in_dft": ["RuCpH(CO)", "Cp", "RuCp(CO)", "RuCpH", "CO"]}, "checks_against_measurements": ["On 24 measured vertical ionisation energies of transition metals' compounds (d⁰ and d¹⁰ halides and oxides, metallocenes and two carbonyls), ωB97M-V is off by a mean of 0.22 eV (2.3%), which passes the limit of 5% that was set beforehand, as do its trends. It had no case like this one, so this counts as unchecked.", "On 23 measured adiabatic ionisation energies of transition metals' compounds (small oxides, carbonyls, Cp compounds and three monofluorides), ωB97M-V is off by a mean of 0.22 eV (2.9%), which passes the limit of 5% that was set beforehand, as do its trends. It had no case like this one, so this counts as unchecked.", "On 36 measured adiabatic electron affinities of transition metals' compounds (mostly oxides and carbonyls, with only two halides), ωB97M-V is off by a mean of 0.20 eV (9.8%), which passes the limit of 12% that was set beforehand, as do its trends. It had no case like this one, so this counts as unchecked.", "On 14 measured vertical detachment energies (two thirds of them of metal halides' closed-shell anions), ωB97M-V is off by a mean of 0.13 eV (2.7%), but that is too few to judge. It gave no value for 1 more. Its mean signed error is -2.0%, and its largest is 0.22 eV. Its differences between related molecules are 17% off, and 5 of the 5 that are clearly not zero have the right sign. The other methods' mean errors are PBE0-D3(BJ) 11.1% on 14, r²SCAN-D4 15.0% on 14, B2GP-PLYP-D3(BJ) 5.4% on 14, CCSD(T) 1.2% on 14.", "On 16 measured thresholds of dissociative ionisation (of halomethanes, three hydrides and three carbonyls), ωB97M-V is off by a mean of 0.25 eV (2.1%), which passes the limit of 3% that was set beforehand, as do its trends. It had no case like this one, so this counts as unchecked.", "Vertical affinities and the other thresholds have no check of their own."], "check_of_the_search": "120 of these molecules, of up to 25 atoms, were drawn at random and calculated again from other starts, with twice the search. Of 63 main-group ones, 59 kept their ionisation energies and adiabatic affinity within 0.05 eV (about 0.5% of an ionisation energy), and in 1 a value changed by over 0.2 eV or only one search found the ion. Of 57 with a transition metal, 54 kept their ionisation energies and adiabatic affinity within 0.05 eV (about 0.5% of an ionisation energy), and in none a value changed by over 0.2 eV or only one search found the ion.", "check_in_a_second_code": "Psi4 1.11 repeated ωB97M-V's single points for 56 small molecules drawn at random, from its own first guess and with no search for the electronic state. Of 99 adiabatic ionisation energies and affinities, 88 agree within 0.02 eV (about 0.2% of an ionisation energy, or 1% of an affinity), and 9 differ by over 0.1 eV. In 8 of those Psi4's total energies are the higher, as they would be if it stopped in a higher state. The median difference is 0.3 meV. ", "doubts": ["Some of these results are doubtful; see the notes after them."], "ionisation": {"vertical_ionisation_energy": {"eV": {"ωB97M-V": 7.68, "PBE0-D3(BJ)": 7.62, "r²SCAN-D4": 7.61, "B2GP-PLYP-D3(BJ)": 7.77, "CCSD(T)": 7.72}, "agreement": "They agree on its sign, and span 0.16 eV (2% of ωB97M-V's).", "of_which_eV": {"spin–orbit": 0.0}}, "adiabatic_ionisation_energy": {"eV": {"ωB97M-V": 7.24, "PBE0-D3(BJ)": 7.23, "r²SCAN-D4": 7.27, "B2GP-PLYP-D3(BJ)": 7.35, "CCSD(T)": 7.33}, "agreement": "They agree on its sign, and span 0.12 eV (2% of ωB97M-V's).", "of_which_eV": {"zero-point": 0.02, "spin–orbit": 0.0}}, "the_ion's_relaxation_from_the_neutral's_structure_in_ωB97M-V_eV": -0.46, "the_orbital_that_is_emptied_in_ωB97M-V": {"percent_on": {"Ru 4d": 68, "C 2p": 23, "H 1s": 4}, "rms_radius_Å": 1.6, "without_that_electron_it_is_a": "doublet"}}, "attachment": {"vertical_electron_affinity": {"eV": {"ωB97M-V": 1.02, "PBE0-D3(BJ)": 1.1, "r²SCAN-D4": 1.19, "B2GP-PLYP-D3(BJ)": 1.21, "CCSD(T)": 1.16}, "agreement": "They agree on its sign, and span 0.19 eV (19% of ωB97M-V's).", "of_which_eV": {"spin–orbit": -0.01}}, "adiabatic_electron_affinity": {"eV": {"ωB97M-V": 1.4, "PBE0-D3(BJ)": 1.46, "r²SCAN-D4": 1.57, "B2GP-PLYP-D3(BJ)": 1.54, "CCSD(T)": 1.52}, "agreement": "They agree on its sign, and span 0.17 eV (12% of ωB97M-V's).", "of_which_eV": {"zero-point": 0.08, "spin–orbit": 0.0}}, "anion's_vertical_detachment_energy": {"eV": {"ωB97M-V": 1.74, "PBE0-D3(BJ)": 1.8, "r²SCAN-D4": 1.85, "B2GP-PLYP-D3(BJ)": 1.89, "CCSD(T)": 1.82}, "agreement": "They agree on its sign, and span 0.15 eV (9% of ωB97M-V's).", "of_which_eV": {"spin–orbit": -0.02}}, "the_ion's_relaxation_from_the_neutral's_structure_in_ωB97M-V_eV": -0.3, "the_extra_electron's_orbital_in_the_relaxed_anion_in_ωB97M-V": {"percent_on": {"Ru 4d": 54, "C 2p": 30, "Ru 5s": 8}, "rms_radius_Å": 1.8, "without_that_electron_it_is_a": "singlet"}}, "breaking": {"a_threshold_is": "The least energy that an electron has to bring, for two parts at rest in their lowest forms. An ion can appear later than that, since no barrier or rate of breaking is calculated, and attachment happens only at the molecule's resonances, which aren't calculated either. A negative threshold means that the step gives out energy. To break a bond into neutrals or an ion pair, an electron usually has to excite the molecule first, which can take several eV more than the energy given. Only the breaks that are listed were calculated, and another, such as one within a ligand or the loss of H2 or HX, may need less.", "breaks": [{"parts": [{"species": "RuH(CO)", "name": "carbonylhydridoruthenium", "spins": {"RuH(CO)": "doublet", "RuH(CO)⁺": "triplet", "RuH(CO)⁻": "triplet"}, "in_ωB97M-V_eV": {"adiabatic ionisation energy": 7.88, "adiabatic electron affinity": 1.01}}, {"species": "Cp", "name": "cyclopentadienyl radical", "spins": {"Cp": "doublet", "Cp⁺": "triplet", "Cp⁻": "singlet"}, "in_ωB97M-V_eV": {"adiabatic ionisation energy": 8.32, "adiabatic electron affinity": 1.78}}], "thresholds": [{"bond dissociation energy at 0 K": "RuCpH(CO) → RuH(CO) + Cp", "eV": {"ωB97M-V": 3.75, "PBE0-D3(BJ)": 3.65, "r²SCAN-D4": 3.64, "B2GP-PLYP-D3(BJ)": 4.03, "CCSD(T)": 4.02}, "agreement": "They agree on its sign, and span 0.39 eV (10% of ωB97M-V's).", "of_which_eV": {"zero-point": -0.22, "spin–orbit": 0.0}}, {"dissociative ionisation": "e⁻ + RuCpH(CO) → RuH(CO)⁺ + Cp + 2 e⁻", "eV": {"ωB97M-V": 11.63, "PBE0-D3(BJ)": 11.67, "r²SCAN-D4": 11.8, "B2GP-PLYP-D3(BJ)": 12.19, "CCSD(T)": 12.07}, "agreement": "They agree on its sign, and span 0.56 eV (5% of ωB97M-V's).", "of_which_eV": {"zero-point": -0.22, "spin–orbit": 0.0}, "dissociation_energy_of_RuCpH(CO)⁺_into_these_in_ωB97M-V_eV": 4.39}, {"dissociative ionisation": "e⁻ + RuCpH(CO) → RuH(CO) + Cp⁺ + 2 e⁻", "eV": {"ωB97M-V": 12.07, "PBE0-D3(BJ)": 11.9, "r²SCAN-D4": 11.84, "B2GP-PLYP-D3(BJ)": 12.22, "CCSD(T)": 12.41}, "agreement": "They agree on its sign, and span 0.57 eV (5% of ωB97M-V's).", "of_which_eV": {"zero-point": -0.14, "spin–orbit": 0.0}, "dissociation_energy_of_RuCpH(CO)⁺_into_these_in_ωB97M-V_eV": 4.83}, {"dissociative attachment": "e⁻ + RuCpH(CO) → RuH(CO)⁻ + Cp", "eV": {"ωB97M-V": 2.74, "PBE0-D3(BJ)": 2.78, "r²SCAN-D4": 2.96, "B2GP-PLYP-D3(BJ)": 2.99, "CCSD(T)": 2.9}, "agreement": "They agree on its sign, and span 0.25 eV (9% of ωB97M-V's).", "of_which_eV": {"zero-point": -0.26, "spin–orbit": 0.0}, "dissociation_energy_of_RuCpH(CO)⁻_into_these_in_ωB97M-V_eV": 4.14}, {"dissociative attachment": "e⁻ + RuCpH(CO) → RuH(CO) + Cp⁻", "eV": {"ωB97M-V": 1.97, "PBE0-D3(BJ)": 1.92, "r²SCAN-D4": 1.96, "B2GP-PLYP-D3(BJ)": 2.2, "CCSD(T)": 2.2}, "agreement": "They agree on its sign, and span 0.28 eV (14% of ωB97M-V's).", "of_which_eV": {"zero-point": -0.22, "spin–orbit": 0.0}, "dissociation_energy_of_RuCpH(CO)⁻_into_these_in_ωB97M-V_eV": 3.37}, {"ion pair": "e⁻ + RuCpH(CO) → RuH(CO)⁺ + Cp⁻ + e⁻", "eV": {"ωB97M-V": 9.85, "PBE0-D3(BJ)": 9.94, "r²SCAN-D4": 10.12, "B2GP-PLYP-D3(BJ)": 10.35, "CCSD(T)": 10.26}, "agreement": "They agree on its sign, and span 0.50 eV (5% of ωB97M-V's).", "of_which_eV": {"zero-point": -0.22, "spin–orbit": 0.0}}]}, {"parts": [{"species": "RuCp(CO)", "name": "carbonyl(cyclopentadienyl)ruthenium", "spins": {"RuCp(CO)": "doublet", "RuCp(CO)⁺": "singlet", "RuCp(CO)⁻": "triplet"}, "in_ωB97M-V_eV": {"adiabatic ionisation energy": 6.39, "adiabatic electron affinity": 1.09}}, {"species": "H", "name": "hydrogen atom", "spins": {"H": "doublet", "H⁺": "singlet", "H⁻": "singlet"}, "in_ωB97M-V_eV": {"adiabatic ionisation energy": 13.45, "adiabatic electron affinity": 0.76}}], "thresholds": [{"bond dissociation energy at 0 K": "RuCpH(CO) → RuCp(CO) + H", "eV": {"ωB97M-V": 2.98, "PBE0-D3(BJ)": 2.89, "r²SCAN-D4": 2.98, "B2GP-PLYP-D3(BJ)": 3.02, "CCSD(T)": 3.06}, "agreement": "They agree on its sign, and span 0.17 eV (6% of ωB97M-V's).", "of_which_eV": {"zero-point": -0.23, "spin–orbit": 0.0}}, {"dissociative ionisation": "e⁻ + RuCpH(CO) → RuCp(CO)⁺ + H + 2 e⁻", "eV": {"ωB97M-V": 9.37, "PBE0-D3(BJ)": 9.39, "r²SCAN-D4": 9.57, "B2GP-PLYP-D3(BJ)": 9.39, "CCSD(T)": 9.43}, "agreement": "They agree on its sign, and span 0.20 eV (2% of ωB97M-V's).", "of_which_eV": {"zero-point": -0.19, "spin–orbit": 0.0}, "dissociation_energy_of_RuCpH(CO)⁺_into_these_in_ωB97M-V_eV": 2.13}, {"dissociative ionisation": "e⁻ + RuCpH(CO) → RuCp(CO) + H⁺ + 2 e⁻", "eV": {"ωB97M-V": 16.44, "PBE0-D3(BJ)": 16.52, "r²SCAN-D4": 16.59, "B2GP-PLYP-D3(BJ)": 16.6, "CCSD(T)": 16.66}, "agreement": "They agree on its sign, and span 0.22 eV (1% of ωB97M-V's).", "of_which_eV": {"zero-point": -0.23, "spin–orbit": 0.0}, "dissociation_energy_of_RuCpH(CO)⁺_into_these_in_ωB97M-V_eV": 9.2}, {"dissociative attachment": "e⁻ + RuCpH(CO) → RuCp(CO)⁻ + H", "eV": {"ωB97M-V": 1.89, "PBE0-D3(BJ)": 1.68, "r²SCAN-D4": 1.65, "B2GP-PLYP-D3(BJ)": 1.63, "CCSD(T)": 1.77}, "agreement": "They agree on its sign, and span 0.26 eV (14% of ωB97M-V's).", "of_which_eV": {"zero-point": -0.29, "spin–orbit": 0.0}, "dissociation_energy_of_RuCpH(CO)⁻_into_these_in_ωB97M-V_eV": 3.29}, {"dissociative attachment": "e⁻ + RuCpH(CO) → RuCp(CO) + H⁻", "eV": {"ωB97M-V": 2.22, "PBE0-D3(BJ)": 2.3, "r²SCAN-D4": 2.31, "B2GP-PLYP-D3(BJ)": 2.51, "CCSD(T)": 2.34}, "agreement": "They agree on its sign, and span 0.29 eV (13% of ωB97M-V's).", "of_which_eV": {"zero-point": -0.23, "spin–orbit": 0.0}, "dissociation_energy_of_RuCpH(CO)⁻_into_these_in_ωB97M-V_eV": 3.62}, {"ion pair": "e⁻ + RuCpH(CO) → RuCp(CO)⁺ + H⁻ + e⁻", "eV": {"ωB97M-V": 8.61, "PBE0-D3(BJ)": 8.8, "r²SCAN-D4": 8.89, "B2GP-PLYP-D3(BJ)": 8.88, "CCSD(T)": 8.71}, "agreement": "They agree on its sign, and span 0.28 eV (3% of ωB97M-V's).", "of_which_eV": {"zero-point": -0.19, "spin–orbit": 0.0}}]}, {"parts": [{"species": "RuCpH", "name": "(cyclopentadienyl)hydridoruthenium", "spins": {"RuCpH": "singlet", "RuCpH⁺": "doublet", "RuCpH⁻": "doublet"}, "in_ωB97M-V_eV": {"adiabatic ionisation energy": 7.11}}, {"species": "CO", "name": "carbon monoxide", "spins": {"CO": "singlet", "CO⁺": "doublet"}, "in_ωB97M-V_eV": {"adiabatic ionisation energy": 14.21}, "notes": ["No form of CO⁻ was found that holds its electron and lies less than 1 eV above CO, in ωB97X-D3(BJ) and without zero-point energy."]}], "thresholds": [{"bond dissociation energy at 0 K": "RuCpH(CO) → RuCpH + CO", "eV": {"ωB97M-V": 1.97, "PBE0-D3(BJ)": 2.32, "r²SCAN-D4": 2.54, "B2GP-PLYP-D3(BJ)": 2.33, "CCSD(T)": 2.11}, "agreement": "They agree on its sign, and span 0.57 eV (29% of ωB97M-V's).", "of_which_eV": {"zero-point": -0.14, "spin–orbit": -0.01}}, {"dissociative ionisation": "e⁻ + RuCpH(CO) → RuCpH⁺ + CO + 2 e⁻", "eV": {"ωB97M-V": 9.07, "PBE0-D3(BJ)": 9.36, "r²SCAN-D4": 9.54, "B2GP-PLYP-D3(BJ)": 9.48, "CCSD(T)": 9.31}, "agreement": "They agree on its sign, and span 0.47 eV (5% of ωB97M-V's).", "of_which_eV": {"zero-point": -0.1, "spin–orbit": -0.01}, "dissociation_energy_of_RuCpH(CO)⁺_into_these_in_ωB97M-V_eV": 1.83}, {"dissociative ionisation": "e⁻ + RuCpH(CO) → RuCpH + CO⁺ + 2 e⁻", "eV": {"ωB97M-V": 16.18, "PBE0-D3(BJ)": 16.3, "r²SCAN-D4": 16.37, "B2GP-PLYP-D3(BJ)": 16.36, "CCSD(T)": 16.11}, "agreement": "They agree on its sign, and span 0.26 eV (2% of ωB97M-V's).", "of_which_eV": {"zero-point": -0.13, "spin–orbit": -0.01}, "dissociation_energy_of_RuCpH(CO)⁺_into_these_in_ωB97M-V_eV": 8.94}, {"dissociative attachment": "e⁻ + RuCpH(CO) → RuCpH⁻ + CO", "eV": {"ωB97M-V": 1.41, "PBE0-D3(BJ)": 1.76, "r²SCAN-D4": 1.92, "B2GP-PLYP-D3(BJ)": 1.85, "CCSD(T)": 1.57}, "agreement": "They agree on its sign, and span 0.51 eV (36% of ωB97M-V's).", "of_which_eV": {"zero-point": -0.19, "spin–orbit": -0.05}, "dissociation_energy_of_RuCpH(CO)⁻_into_these_in_ωB97M-V_eV": 2.81}, {"ion pair": "e⁻ + RuCpH(CO) → RuCpH⁻ + CO⁺ + e⁻", "eV": {"ωB97M-V": 15.63, "PBE0-D3(BJ)": 15.74, "r²SCAN-D4": 15.75, "B2GP-PLYP-D3(BJ)": 15.87, "CCSD(T)": 15.57}, "agreement": "They agree on its sign, and span 0.30 eV (2% of ωB97M-V's).", "of_which_eV": {"zero-point": -0.18, "spin–orbit": -0.05}}]}], "notes": ["In ωB97M-V the lowest dissociative ionisation here is e⁻ + RuCpH(CO) → RuCpH⁺ + CO + 2 e⁻, at 9.07 eV. Another is lower in B2GP-PLYP-D3(BJ).", "In ωB97M-V the lowest dissociative attachment here is e⁻ + RuCpH(CO) → RuCpH⁻ + CO, at 1.41 eV. Another is lower in PBE0-D3(BJ), r²SCAN-D4 and B2GP-PLYP-D3(BJ)."]}, "structures": [{"species": "RuCpH(CO)", "spin": "singlet", "in_ωB97X-D3(BJ)": {"parts": [{"part": "Ru", "count": 1, "Hirshfeld_charge_e": 0.28}, {"part": "Cp", "count": 1, "distances_Å": {"Ru–C": [2.11, 2.144, 2.224, 2.262, 2.27]}, "Hirshfeld_charge_e": -0.04}, {"part": "H", "count": 1, "distances_Å": {"Ru–H": 1.604}, "Hirshfeld_charge_e": -0.13}, {"part": "CO", "count": 1, "distances_Å": {"Ru–C": 1.864}, "Hirshfeld_charge_e": -0.11}], "angles_degrees": {"C–Ru–Cp": [129], "C–Ru–H": [86], "Cp–Ru–H": [123]}, "zero_point_energy_eV": 2.755, "atoms_Å": "Ru 0.000 0.000 0.000; C 1.592 1.346 -0.774; C 0.336 2.010 -0.550; C 0.068 1.959 0.869; C 1.131 1.259 1.513; C 2.036 0.858 0.482; H 2.099 1.225 -1.729; H -0.265 2.528 -1.295; H -0.794 2.408 1.362; H 1.240 1.074 2.580; H 2.929 0.249 0.636; H -0.474 -0.457 -1.463; C -1.760 -0.324 0.521; O -2.854 -0.430 0.858"}}, {"species": "RuCpH(CO)⁺", "spin": "doublet", "⟨S²⟩_in_ωB97M-V": 0.76, "spins_relaxed": ["doublet", "quartet"], "starts_relaxed": {"by the learned potential": 32, "by DFT": 3}, "in_ωB97X-D3(BJ)": {"parts": [{"part": "Ru", "count": 1, "Hirshfeld_charge_e": 0.52, "Hirshfeld_spin": 0.77}, {"part": "Cp", "count": 1, "distances_Å": {"Ru–C": [2.099, 2.187, 2.203, 2.271, 2.286]}, "Hirshfeld_charge_e": 0.4, "Hirshfeld_spin": 0.15}, {"part": "H", "count": 1, "distances_Å": {"Ru–H": 1.578}, "Hirshfeld_charge_e": -0.02, "Hirshfeld_spin": 0.04}, {"part": "CO", "count": 1, "distances_Å": {"Ru–C": 1.928}, "Hirshfeld_charge_e": 0.1, "Hirshfeld_spin": 0.04}], "angles_degrees": {"C–Ru–Cp": [129], "C–Ru–H": [77], "Cp–Ru–H": [110]}, "zero_point_energy_eV": 2.779, "atoms_Å": "Ru 0.000 0.000 0.000; C 1.412 1.305 -1.076; C 0.173 1.962 -0.724; C 0.119 2.062 0.720; C 1.281 1.436 1.233; C 2.059 0.948 0.132; H 1.771 1.111 -2.086; H -0.544 2.394 -1.423; H -0.668 2.548 1.297; H 1.526 1.304 2.289; H 2.998 0.397 0.213; H -0.252 -0.421 -1.500; C -1.916 -0.204 -0.075; O -3.041 -0.247 -0.171"}}, {"species": "RuCpH(CO)⁻", "spin": "doublet", "⟨S²⟩_in_ωB97M-V": 0.76, "spins_relaxed": ["doublet", "quartet"], "starts_relaxed": {"by the learned potential": 28, "by DFT": 3}, "in_ωB97X-D3(BJ)": {"parts": [{"part": "Ru", "count": 1, "Hirshfeld_charge_e": 0.09, "Hirshfeld_spin": 0.79}, {"part": "Cp", "count": 1, "distances_Å": {"Ru–C": [2.243, 2.269, 2.295, 2.299, 2.333]}, "Hirshfeld_charge_e": -0.51, "Hirshfeld_spin": 0.11}, {"part": "H", "count": 1, "distances_Å": {"Ru–H": 1.637}, "Hirshfeld_charge_e": -0.18, "Hirshfeld_spin": 0.02}, {"part": "CO", "count": 1, "distances_Å": {"Ru–C": 1.809}, "Hirshfeld_charge_e": -0.39, "Hirshfeld_spin": 0.08}], "angles_degrees": {"C–Ru–Cp": [137], "C–Ru–H": [87], "Cp–Ru–H": [129]}, "zero_point_energy_eV": 2.672, "atoms_Å": "Ru 0.000 0.000 0.000; C 1.716 1.328 -0.747; C 0.564 2.143 -0.487; C 0.277 2.031 0.909; C 1.263 1.182 1.515; C 2.152 0.759 0.482; H 2.186 1.181 -1.719; H 0.024 2.749 -1.213; H -0.533 2.537 1.435; H 1.340 0.934 2.573; H 3.001 0.084 0.607; H -0.304 -0.774 -1.410; C -1.645 -0.522 0.543; O -2.734 -0.800 0.894"}}], "notes_on_the_results": {"doubts": ["ωB97M-V is 0.44 eV from CCSD(T) for e⁻ + RuCpH(CO) → RuH(CO)⁺ + Cp + 2 e⁻ (and over 0.35 eV for 1 more threshold), so the main value is unsure.", "CCSD(T) is unsure, since its triples move it by 0.76 eV for e⁻ + RuCpH(CO) → RuH(CO)⁺ + Cp + 2 e⁻ (and over 0.6 eV for 1 more threshold).", "The methods disagree on the spin of RuH(CO)⁻: the singlet is lower in r²SCAN-D4, by up to 0.35 eV. The relaxed RuH(CO)⁻ is taken as the triplet in every method.", "In the reference determinant of B2GP-PLYP-D3(BJ), RuH(CO)⁻ is a mixture of spins (⟨S²⟩ is 2.17, against 2.00 for a pure triplet), which makes B2GP-PLYP-D3(BJ) less sure.", "The quartet of RuCpH⁻ lies too close to its doublet to be sure of its spin.", "In the reference determinant of B2GP-PLYP-D3(BJ), RuCpH⁻ is a mixture of spins (⟨S²⟩ is 1.02, against 0.75 for a pure doublet), which makes B2GP-PLYP-D3(BJ) less sure."]}, "run_times": ["ωB97X-D3(BJ) relaxations of a neutral species, with its vibrations, and its single points in four functionals and with spin–orbit coupling, and its ions at that structure, its Hartree–Fock orbitals and its dipole in small fields, in PySCF, 3 runs (12 to 14 atoms): 950 to 1,457 s each on 8 vCPUs (AMD EPYC, Intel Xeon).", "CCSD(T) in a quadruple-zeta basis, in PySCF, 12 runs (13 to 14 atoms): 735 to 9,115 s each on 32 vCPUs (AMD EPYC, Intel Xeon).", "search over the ions' shapes, conformers and spins, with the learned potential OrbMol-v2, 5 runs (4 to 14 atoms): 24 to 112 s each on 4 vCPUs (AMD EPYC, Intel Xeon).", "ωB97X-D3(BJ) relaxations of a cation, with its vibrations, and its single points in four functionals and with spin–orbit coupling, in PySCF, 3 runs (12 to 14 atoms): 778 to 1,057 s each on 8 vCPUs (AMD EPYC).", "ωB97X-D3(BJ) relaxations of an anion, with its vibrations, and its single points in four functionals and with spin–orbit coupling, in PySCF, 3 runs (12 to 14 atoms): 1,592 to 2,615 s each on 8 vCPUs (AMD EPYC, Intel Xeon).", "search over shapes, conformers and spins, with the learned potential OrbMol-v2 (4 atoms): 22 s on 4 vCPUs (AMD EPYC).", "ωB97X-D3(BJ) relaxations of a neutral species, with its vibrations, and its single points in four functionals and with spin–orbit coupling, and its ions at that structure, its Hartree–Fock orbitals and its dipole in small fields, in PySCF, 4 runs (1 to 10 atoms): 6 to 519 s each on 4 vCPUs (AMD EPYC, Intel Xeon).", "CCSD(T) in a quadruple-zeta basis, in PySCF, 9 runs (4 to 10 atoms): 97 to 487 s each on 8 vCPUs (AMD EPYC, Intel Xeon).", "ωB97X-D3(BJ) relaxations of a cation, with its vibrations, and its single points in four functionals and with spin–orbit coupling, in PySCF, 4 runs (1 to 10 atoms): 4 to 537 s each on 4 vCPUs (AMD EPYC, Intel Xeon).", "ωB97X-D3(BJ) relaxations of an anion, with its vibrations, and its single points in four functionals and with spin–orbit coupling, in PySCF, 3 runs (1 to 10 atoms): 4 to 441 s each on 4 vCPUs (AMD EPYC, Intel Xeon).", "CCSD(T) in a quadruple-zeta basis, in PySCF, 5 runs (1 to 2 atoms): 4 to 11 s each on 4 vCPUs (AMD EPYC).", "CCSD(T) in a quadruple-zeta basis, in PySCF, 6 runs (12 atoms): 597 to 4,949 s each on 16 vCPUs (AMD EPYC, Intel Xeon).", "ωB97X-D3(BJ) relaxations of an anion, in PySCF (2 atoms): 14 s on 4 vCPUs (AMD EPYC)."]}